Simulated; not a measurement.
{"formula": "Y6C2Se3S", "space_group": "C2/m", "property": "plasma frequency and Fermi velocity", "method": {"name": "r²SCAN", "program": "The DFT code and BoltzTraP2 26.3.1", "known_error": "In our tests on 28 metals, its plasma frequencies missed the measured ones by 13% in the median and were mostly too high, most of all in the magnets Fe and FeSn, at 1.7 and 2.6 times the measured."}, "notes": ["BoltzTraP2 interpolated the bands from 262 irreducible k-points. The sums over the Fermi surface are at 300 K, without spin–orbit coupling. The plasma frequency is Drude's, unscreened. All electrons are taken to have one mean free path λ, which isn't calculated. Correlations that make electrons heavier are left out."], "structure": {"cell": {"a": 17.145, "b": 3.824, "c": 7.964, "beta": 105.11}, "sites": [["Y", "4i", 0.1696, 0, 0.6243], ["Y", "4i", 0.1776, 0, 0.0579], ["Y", "4i", 0.4803, 0, 0.2461], ["C", "4i", 0.332, 0, 0.1669], ["Se", "2a", 0, 0, 0], ["Se", "4i", 0.339, 0, 0.6663], ["S", "2c", 0, 0, 0.5]], "relaxed_in": "r²SCAN", "starting_structure": "a calculated one from the Alexandria database"}, "values": {"plasma_frequency_eV": 3.2, "rms_fermi_velocity_1e5_m_per_s": 4.99, "resistivity_times_mean_free_path_1e-16_ohm_m2": 25.7, "lowest_plasma_frequency_eV": 2.77, "highest_plasma_frequency_eV": 3.54, "resistivity_times_mean_free_path_along_best_axis_1e-16_ohm_m2": 21.3, "resistivity_times_mean_free_path_along_worst_axis_1e-16_ohm_m2": 33.6}, "ground_state": {"method": "r²SCAN", "program": "dft", "energy_above_hull_meV_per_atom": 0, "magnetic_order": "none"}, "notes_on_the_results": {"notes": ["The plasma frequency is 3.54 eV along b, 3.24 at 16° from [101] and 2.77 at 25° from [10−1], with a root mean square of 3.20. On their own k-mesh, these sums have 0.33 states per eV and atom at the Fermi level.", "The resistivity times λ is 21.3 × 10⁻¹⁶ Ω m² along b, 24.9 at 11° from [101] and 33.6 at 23° from c, with a harmonic mean of 25.7."]}, "run_times": {"this_property": ["r²SCAN single point with band energies, 3 runs (12 atoms, 200 k-points): from 13 s (bands at 86 k-points) to 21 s (bands at 320 k-points) on 16 vCPUs (AMD EPYC), summing to 54 s.", "BoltzTraP2, band interpolation and Boltzmann transport, 2 runs (12 atoms, 3 bands): 6 s (86 irreducible k-points) and 7 s (262 irreducible k-points) on 4 vCPUs (AMD EPYC).", "Together these used 15 vCPU-minutes."]}}